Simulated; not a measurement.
{"defect": "a dangling bond on Ge, backed by three O", "passivant": "Br", "place": "3.6 Å into the amorphous GeO₂ from interface 2, Ge(001) under GeO₂", "stack": "GeO₂ on Ge(001)", "series": ["one dangling bond's passivants (at H104, a dangling bond on Ge, backed by three O) in a stack of GeO₂ on Ge(001), by the passivant", "Br on the dangling bonds in a stack of GeO₂ on Ge(001)"], "model": "The clean cell has 193 atoms and is 11.4 × 11.4 Å in the plane. It repeats 18 Å of Ge and 11 Å of amorphous GeO₂, with no vacuum. In the plane the Ge has r²SCAN's lattice constant (a = 5.677 Å). The film is one small, fully bonded network of about 3.6 g/cm³, which stands in for the glass. The channel's atoms with one, two and three bonds to O number 4, 4 and 0 at interface 1, and 1, 4 and 3 at interface 2. The cell is one of 48 networks that were annealed by switching bonds under a model of springs, with six H atoms on chosen sorts of site. The learned potential PET-MAD relaxed the lowest, and r²SCAN chose among eight for a low energy, a clean gap, a small field in the channel and a usual density. The cell was aged until 47 anneals and pushes with PET-MAD proposed nothing that r²SCAN put 0.01 eV lower. r²SCAN then relaxed its atoms and its period. A real interface has many local structures, and this is only one.", "method": "Plane-wave PAW DFT in our DFT code, with waves that fade out about a cutoff of 510 eV and end at 561, the one k-point (¼, ¼, ¼) and 0.01 eV of Gaussian smearing. The meta-GGA r²SCAN and the screened hybrid HSE06 each relaxed all the atoms, at a fixed lattice. The learned potential PET-MAD, which knows no charge, relaxed 11 starts of the bare defect and 40 with the passivant, and proposed their forms. Rough neutral single points, and then the relaxed states' orbitals, suggested which charges could be stable with the Fermi level between about -1.6 and 1.9 eV on HSE06's scale below. No charge past ±4 was tried, nor past ±2 in a cell that differs from the clean one only by an O atom or an added H. r²SCAN relaxed the likeliest forms, and any that were built by rule, with the charge +1, 0 or −1 when bare and 0 with the passivant. In each charge that the passivated one held, it also relaxed any new form among the lowest two that another learned potential found from those forms and 32 or more distortions. For the passivated defect that search had two rounds, whose starts and forms are counted together, repeats included. The second had more and other distortions, and handed up to twice as many forms to r²SCAN. HSE06 relaxed the lowest of them, and further starts. Each charge's lowest state was then solved again with a free spin and a search for lower electronic states. A charge counts only if it stays at the defect, and its periodic images are removed by this study's own solution of Komsa and Pasquarello's model for layered dielectrics. The single points are only of the charges that HSE06 holds. So small a cell can't show a shallow level. A layer's band edges are calculated apart, in the same functional on a k-mesh, and lined up by the potential at its inner atoms. They are the bulk material's, and lack a thin layer's confinement, though a monolayer's are those of the lone sheet. A crystal's have r²SCAN's shift from spin–orbit coupling, which nothing else has, and a glass's lie in the tails of its bands. No energy has vibrations or temperature.", "known_errors": "Against 10 measured activation energies of H₂'s reaction with dangling bonds and of the H's loss, with zero-point terms, HSE06 was 0.35 eV off on average (16% of their size). That missed our marks, but beat predicting no change between like cases. The others' mean misses were: HISS 0.36 eV (17%), r²SCAN 0.39 eV (18%). At the Si and Ge of a channel, its barriers counted from H₂ in the gas were on average 0.33 eV too low (21%), and its energies to free an H atom 0.48 eV too high (18%). Some of the measured barriers count from H₂ dissolved in the oxide, which could move that first error by 0.1 eV (6%) either way. Those are all in Si, SiGe, SiC or SiO₂, and no other material's, passivant's or step's energy was checked. r²SCAN's anharmonic X–H stretches were on average 2.6% from 12 measured ones, some of them on free surfaces. That failed our check, as it did no better between like cases than predicting no change. Against 10 measured levels of dangling bonds at Si and SiC under SiO₂, HSE06 was 0.58 eV off on average (28% of the gap). That failed our check, as it did no better between like cases than predicting no change. On Si its +1/0 levels were on average 0.31 eV too low (28%), and its 0/−1 levels 0.13 eV too high (12%). On SiC those of a C adatom over a second-layer C, which may not be the measured centre, were 2.01 eV too high (62%). Against 46 measured levels of main-group defects in bulk crystals, placed in the middle of such stacks' channels, HSE06 gave a value for 43, and was 0.13 eV off on average (7% of the gap). That missed our marks, but beat predicting no change between like cases. Against 24 measured levels of transition metals placed likewise, HSE06 was 0.18 eV off on average (13% of the gap). That passed our check. Against 9 measured levels in insulators, which are less surely assigned, HSE06 gave a value for 7, and was 0.54 eV off on average (8% of the insulator's calculated gap), mostly too low. That missed our marks, but beat predicting no change between like cases. Against 36 measured valence offsets at insulators, HSE06 was 0.73 eV off on average (36% of their size), mostly too low. That missed our marks, but beat predicting no change between like cases. HSE06's isotropic hyperfine couplings were a median of 22% from 9 measured ones. That missed our marks, but beat predicting no change between like cases. This stack's HSE06 barrier for holes from Ge into amorphous GeO₂, as a mean over its interfaces, is 0.64 eV (16%) under the median of 3 laboratories' measurements, which span 0.9 eV. A 4×4 k-mesh moved r²SCAN's formation energies of seven defects by up to 0.03 eV (about 1%) in a stack on Si that is 12 Å wide, and a Si vacancy's by 0.18 eV (about 5%) in one of 11 Å. The search for forms had one round unless the method says two, and it can miss a lower one, above all in a glass. After one round, a harder search put some charge over 0.1 eV lower in r²SCAN in 18 of 70 random defects, by 0.55 eV on average (19% of those formation energies) and up to 1.3. After two, a third round did so in 8 of 50 others, by 0.47 eV on average (23% of those formation energies) and up to 1.0. A state with fewer than two unpaired electrons had our DFT code's light search for lower electronic states, and its standard one lowered none of 180 such states. In 139 defects, VASP's r²SCAN levels on the same structures differed by 0.02 eV on average (0.8% of the first layer's HSE06 gap). In 73 cases drawn at random, a wider search from another seed found a passivated form over 0.1 eV lower in r²SCAN for 21, by up to 3.44 eV (74% of its binding energy). In 69 cases, VASP's r²SCAN binding energy on the same structures differed by 0.03 eV on average (0.5%).", "notes": ["The stack was built round an H atom at this site, so a larger passivant may have less room than one that was there as the insulator grew.", "In each charge the search preferred forms in which the passivant stays as a cap on that atom. One with other bonds can be lower.", "Bare: In r²SCAN charge 0 lies 0.48 eV lower, by its relaxation alone, once the defect has moved to a site nearby, which isn't counted here.", "Bare: The defect may have further levels in its own layer's wider gap, since a charge whose orbital lies in the bands of Ge can't be kept on it here.", "With the passivant: No other charge was run, as no form had an orbital at the defect that could take one in that range. This cell can't show a shallow level.", "With the passivant: The defect may have further levels in its own layer's wider gap, since a charge whose orbital lies in the bands of Ge can't be kept on it here.", "Bare: In a separate study of the same states, a cell of twice the area moved HSE06's level +1/0 by +0.18 eV (27% of the gap). So the levels aren't converged to better than that."], "conventions": "Edges, levels and orbitals count from each functional's own valence edge of Ge, where that layer comes nearest to the bare defect. A built-in field makes that edge vary with depth, which moves any energy that changes the charge. A binding energy is what it takes to remove the passivant, and a reaction energy is negative where passivation gives energy off. An energy at an edge or at mid-gap has the Fermi level there in Ge, and each defect in its lowest held charge. Atoms keep their numbers in the clean stack, added ones follow those, and z runs across the layers. Each near atom is at its periodic image nearest the defect, so a bond may cross the cell's edge. An IAO charge is an atom's charge in our DFT code's intrinsic atomic orbitals.", "band_edges_eV": {"HSE06": {"Ge": {"valence": 0.0, "conduction": 0.67}, "amorphous GeO₂": {"valence": -3.28, "conduction": 1.91}}, "HISS": {"Ge": {"valence": 0.0, "conduction": 0.93}, "amorphous GeO₂": {"valence": -3.77, "conduction": 2.52}}, "TASK": {"Ge": {"valence": 0.0, "conduction": 0.73}, "amorphous GeO₂": {"valence": -2.87, "conduction": 2.36}}, "r²SCAN": {"Ge": {"valence": 0.0, "conduction": 0.26}, "amorphous GeO₂": {"valence": -2.59, "conduction": 1.35}}, "G₀W₀ from HSE06, in the bulk crystal, on HSE06's scale, with no like correction to the defect's levels": {"known_error": "G₀W₀'s edges aren't shown to be better than the hybrids'.", "Ge": {"valence": -0.51, "conduction": 0.27}}}, "binding_energy_eV": {"against a free Br atom": {"with both in charge 0": {"HSE06": 2.59, "HISS": 2.78, "r²SCAN": 2.76}, "at the valence edge": {"HSE06": 2.55, "HISS": 2.66, "r²SCAN": 2.76}, "at mid-gap": {"HSE06": 2.59, "HISS": 2.78, "r²SCAN": 2.76}, "at the conduction edge": {"HSE06": 2.53, "HISS": 2.75, "r²SCAN": 2.76}}}, "reaction_energy_at_mid-gap_eV": {"exchanging atoms with Br₂ molecules": {"HSE06": -1.45, "HISS": -1.72, "r²SCAN": -1.61}, "from HBr, giving off 1/2 H₂": {"HSE06": -0.91, "HISS": -1.16, "r²SCAN": -1.08}}, "effect on the gap of Ge": {"bare, it has a deep level in the gap; with the passivant, it is neutral across the gap": ["HSE06", "HISS"], "bare, it is neutral across the gap; with the passivant, it is neutral across the gap": ["r²SCAN"]}, "lowest_held_charges_as_the_Fermi_level_rises_through_that_gap": {"bare": {"HSE06": ["+1", "0", "−1"], "HISS": ["+1", "0", "−1"], "TASK": ["0", "−1"], "r²SCAN": ["0"]}, "passivated": {"HSE06": ["0"], "HISS": ["0"], "r²SCAN": ["0"]}}, "charge_transition_levels_eV": {"bare": {"0/−1": {"HSE06": 0.61, "HISS": 0.89, "TASK": 0.47, "r²SCAN": 0.34}}, "passivated": "No deep level was found."}, "agreement_of_the_functionals": {"spread_of_the_binding_energy_at_mid-gap": "0.19 eV, or 7% of HSE06's binding energy", "all_give_the_reaction_with_the_elements_one_sign": true, "all_give_one_effect_on_the_gap": false}, "bare_at_mid-gap_in_HSE06": [{"charge": "0", "net_spin_moment_mu_B": 1, "atoms": [{"atom": "Ge103", "bonds_angstrom": {"O177": 1.748, "O152": 1.766, "O142": 1.787}, "bond_angles_degrees": [100.3, 104.2, 108.4], "iao_charge": 1.24, "iao_charge_in_the_clean_stack": 1.39}], "largest_move_of_a_host_atom_angstrom": {"within 5 Å": 0.06, "beyond": 0.04}, "hirshfeld_spins": {"Ge103": 0.56, "O177": 0.12, "O152": 0.12, "O142": 0.12}, "hyperfine_couplings_MHz": [{"atom": "Ge103", "isotope": "Ge-73", "isotropic": -560.3, "principal_values": [-604.4, -538.3, -538.2]}, {"atom": "O177", "isotope": "O-17", "isotropic": -42.4, "principal_values": [-87.7, -20.4, -18.9]}, {"atom": "O152", "isotope": "O-17", "isotropic": -35.2, "principal_values": [-79.9, -13.6, -12.3]}, {"atom": "O142", "isotope": "O-17", "isotropic": -27.5, "principal_values": [-71.5, -6.0, -4.9]}], "localised_orbitals": [{"eV": -1.38, "spin": "up", "filling": 1.0, "share_on_the_near_atoms": 0.79, "largest_shares": {"Ge103": 0.41, "O177": 0.11, "O152": 0.11, "O142": 0.1}}, {"eV": 1.16, "spin": "down", "filling": 0.0, "share_on_the_near_atoms": 0.74, "largest_shares": {"Ge103": 0.4, "O177": 0.09, "O152": 0.09, "O142": 0.09}}], "included_correction_for_periodic_images_eV": 0.0}], "passivated_in_HSE06": [{"charge": "0", "net_spin_moment_mu_B": 0, "atoms": [{"atom": "Br194", "bonds_angstrom": {"Ge103": 2.226}, "iao_charge": -0.14}, {"atom": "Ge103", "bonds_angstrom": {"O177": 1.729, "O152": 1.74, "O142": 1.759, "Br194": 2.226}, "bond_angles_degrees": [107.2, 107.5, 108.4, 110.7, 110.8, 112.0], "iao_charge": 1.42, "iao_charge_in_the_clean_stack": 1.39}], "new_bonds_angstrom": {"Ge103–Br194": 2.23}, "largest_move_of_a_host_atom_angstrom": {"within 5 Å": 0.56, "beyond": 0.25}, "localised_orbitals": [{"eV": -2.87, "spin": "both", "filling": 1.0, "share_on_the_near_atoms": 0.58, "largest_shares": {"Br194": 0.44}}, {"eV": -2.86, "spin": "both", "filling": 1.0, "share_on_the_near_atoms": 0.39, "largest_shares": {"Br194": 0.29}}], "included_correction_for_periodic_images_eV": 0.0, "near_atoms_angstrom": {"Ge103": [-0.07, -0.95, -0.58], "Br194": [0.07, 0.95, 0.58], "O177": [0.8, -2.16, 0.3], "O152": [0.63, -0.65, -2.14], "O142": [-1.75, -1.42, -0.8], "Ge108": [-3.05, -0.25, -0.63], "Ge114": [1.63, 0.7, -2.58], "O157": [-2.64, 1.18, -1.53], "Ge130": [1.78, -2.15, 1.74], "O159": [-3.2, 0.31, 1.01], "O189": [3.01, 0.74, -1.52], "O138": [0.92, 2.28, -2.66], "O149": [0.78, 3.04, 1.93], "O160": [-1.09, 1.55, 3.49], "O140": [2.49, 3.26, -0.26], "O191": [-1.09, -4.01, 0.84], "O166": [0.6, -4.13, -1.66], "Ge100": [-0.4, 3.15, 3.22], "Ge116": [1.58, 4.18, 0.9]}}], "higher_forms_with_the_passivant": {"charge 0": {"r²SCAN": [{"eV_higher": 1.7, "net_spin_moment_mu_B": 0, "new_bonds_angstrom": {"Ge103–Br194": 2.27, "O105–Ge108": 1.92, "Ge110–O142": 1.89}, "broken_bonds_angstrom": {"Ge108–O142": 4.99}}]}}, "run_times": ["r²SCAN relaxation in our DFT code, 9 runs (192 to 193 atoms): 119 to 843 s each on 16 vCPUs (AMD EPYC, Intel Xeon).", "search of the defect's forms with the learned potential PET-MAD, 3 runs (192 to 193 atoms): 123 to 373 s each on 16 vCPUs (AMD EPYC).", "r²SCAN single point with a search for lower states in our DFT code, 4 runs (192 to 193 atoms): 159 to 1,080 s each on 16 vCPUs (AMD EPYC, Intel Xeon).", "r²SCAN rough single points on the proposed forms in our DFT code, 3 runs (192 to 193 atoms): 145 to 193 s each on 16 vCPUs (AMD EPYC 9755, Intel Xeon, Intel Xeon 6975P-C).", "HSE06 relaxation in our DFT code (193 atoms): 317 s on 32 vCPUs (AMD EPYC).", "HSE06 single point with a search for lower states in our DFT code, 4 runs (192 to 193 atoms): 40 to 102 s each on one H200.", "HSE06 relaxation in our DFT code, 3 runs (192 atoms): 18 to 28 s each on one H200.", "HISS single point with a search for lower states in our DFT code, 4 runs (192 to 193 atoms): 60 to 116 s each on one H200.", "TASK single point with a search for lower states in our DFT code, 4 runs (192 to 193 atoms): 150 to 849 s each on 16 vCPUs (AMD EPYC).", "r²SCAN relaxation in our DFT code, 3 runs (193 atoms): 13 to 16 s each on one H100.", "relaxations with a learned potential, and not DFT, 2 runs (193 atoms): 6 to 8 s each on one shared H100.", "r²SCAN single point with a search for lower states in our DFT code (193 atoms): 18 s on one H100.", "HSE06 relaxation in our DFT code (193 atoms): 22 s on one H100.", "HSE06 single point with a search for lower states in our DFT code (193 atoms): 47 s on one H100.", "HISS single point with a search for lower states in our DFT code (193 atoms): 71 s on one H100."]}